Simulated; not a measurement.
{"formula": "C4H12Br4PtS2", "space_group": "P2_1/c", "property": "spin–orbit splittings at the band edges", "method": {"name": "r²SCAN with spin–orbit coupling", "program": "dft", "known_error": "In our tests on 11 semiconductors with no atom heavier than tellurium, r²SCAN's split-off energies were typically 5% under the measured ones (in Carrier and Wei, arXiv:cond-mat/0403409), while its gaps are usually too narrow, and its spin splittings have had only one test against measurement (Sakano et al., arXiv:1205.3005)."}, "notes": ["The bands, and so the gap, were made self-consistent with spin–orbit coupling, with no atom moved.", "The crystal has an inversion, which with time reversal keeps every level twofold, so no band's spins are split.", "Coordinates of k are in the reciprocal axes of the conventional cell."], "caution": "The crystal's structure or ground state is in some doubt; see the notes after the results.", "values": {"r²SCAN_gap_without_the_coupling_eV": 1.97, "r²SCAN_gap_with_the_coupling_eV": 1.9, "valence_top_at": "near k = (0.25, 0, −0.58)", "conduction_bottom_at": "zone-boundary point k = (0.5, 0, 0)", "valence_spin_splitting_meV": 0, "valence_spin_splitting_coefficient_α_eV_Å": 0, "conduction_spin_splitting_meV": 0, "conduction_spin_splitting_coefficient_α_eV_Å": 0}, "structure": {"cell": {"a": 7.199, "b": 7.057, "c": 13.12, "beta": 111.14}, "sites": [["Pt", "2a", 0, 0, 0], ["C", "4e", 0.2721, 0.2225, 0.3938], ["C", "4e", 0.298, 0.1147, 0.5975], ["H", "4e", 0.1814, 0.2211, 0.8143], ["H", "4e", 0.2292, 0.1104, 0.6589], ["H", "4e", 0.3196, 0.0793, 0.3834], ["H", "4e", 0.3351, 0.5293, 0.0812], ["H", "4e", 0.3984, 0.1858, 0.9351], ["H", "4e", 0.4273, 0.2076, 0.6226], ["S", "4e", 0.1148, 0.1967, 0.472], ["Br", "4e", 0.1522, 0.6784, 0.385], ["Br", "4e", 0.2957, 0.5764, 0.6649]], "relaxed_in": "r²SCAN+rVV10", "starting_structure": "a measured one from the Crystallography Open Database"}, "ground_state": {"method": "r²SCAN+rVV10", "program": "dft", "energy_above_hull_meV_per_atom": 0, "magnetic_order": "none"}, "notes_on_the_results": {"notes": ["Without the coupling, neither edge is a threefold level that lies clear of the other bands, so no split-off energy is given.", "The remaining notes are on the crystal's structure and ground state.", "In our tests on crystals of molecules, so narrow a gap in r²SCAN+rVV10 was typically 25 to 40% narrower than HSE06's."]}, "run_times": {"this_property": ["r²SCAN single point, 2 runs (46 atoms): 15 s (18 k-points) and 15 s (72 k-points) on 16 vCPUs (Intel Xeon).", "r²SCAN single point with band energies, 3 runs (46 atoms, 18 k-points): from 7 s (bands at 19 k-points) to 32 s (bands at 69 k-points) on 16 vCPUs, summing to 66 s.", "r²SCAN+SOC single point with band energies (46 atoms, 18 k-points, with a search for the band edges over many further k-points): 14 s on 16 vCPUs (AMD EPYC).", "Together these used 29 vCPU-minutes."]}}